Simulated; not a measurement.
{"formula": "Rb2SiH4", "space_group": "P2_1/m", "property": "refractive index and optical absorption", "method": {"name": "r²SCAN by independent particles, moved to HSE06's gap, without excitons, local fields, phonons or spin–orbit coupling", "program": "dft", "known_error": "In our tests on 54 crystals with direct gaps over 1.2 eV, it missed the refractive index measured below the gap by 3% on average, while Abbe numbers were about a quarter too high, and absorption near the edge was often only half the measured."}, "notes": ["The onsets share the error of HSE06's gap. In our tests on 150 semiconductors to which it gave 1 to 4 eV, HSE06 missed the measured gap by 0.3 eV on average, and was up to about 1 eV too narrow in ionic ones.", "Coordinates of k are in the reciprocal axes of the conventional cell.", "The remaining notes are on the crystal's structure and ground state.", "The gap in r²SCAN is typically 20 to 30% too narrow, by our tests."], "values": {"refractive_index_at_long_wavelengths": 1.71, "electronic_permittivity": 2.91, "refractive_index_at_589_nm": 1.77, "refractive_index_at_589_nm_by_polarisation": {"at 3° from a": 1.76, "along b": 1.76, "nearly perpendicular to the ab plane": 1.79}, "birefringence_at_long_wavelengths": 0.029, "birefringence_at_589_nm": 0.034, "abbe_number": 14, "onset_of_direct_absorption_at_1_per_μm_eV": 3.83, "onset_above_band_gap_eV": 0.09, "onset_of_direct_absorption_at_10_per_μm_eV": 3.96, "direct_absorption_at_589_nm_per_μm": 0, "efficiency_of_an_ideal_solar_cell_0.5_μm_thick_by_direct_absorption_percent": 0.2}, "structure": {"cell": {"a": 7.713, "b": 4.727, "c": 8.868, "beta": 107.84}, "sites": [["Rb", "2e", 0.0054, 0.25, 0.2966], ["Rb", "2e", 0.4819, 0.25, 0.6915], ["Si", "2e", 0.2583, 0.25, 0.994], ["H", "2e", 0.4588, 0.25, 0.0947], ["H", "2e", 0.7506, 0.25, 0.5024], ["H", "4f", 0.2007, 0.012, 0.0847]], "relaxed_in": "r²SCAN", "starting_structure": "a calculated one from the Alexandria database"}, "ground_state": {"method": "r²SCAN", "program": "dft", "energy_above_hull_meV_per_atom": 58, "magnetic_order": "none"}, "notes_on_the_results": {"notes": ["Every transition is moved up by 0.53 eV, which makes the least direct gap 3.82 eV, as in HSE06. The band gap in HSE06 is 3.73 eV, and without phonons nothing is absorbed between the two.", "The transition across r²SCAN's least direct gap, at a point near k = (0.5, 0.48, 0), is allowed: its Kane energy 2|p|²/m is 1.77 eV, as a mean over polarisations. Several states lie at each end, and the Kane energy is summed over those at one end.", "The polarisations' onsets lie close together: their spread, from where one reaches 1 per μm to where all do, is 0.07 eV.", "Up to 11 eV, the mean ε₂, smoothed by 0.1 eV, has peaks of 2.7 at 4.4 eV, 3.7 at 5.3 eV, 3.5 at 7.8 eV and 1.5 at 10.5 eV."]}, "run_times": {"this_property": ["HSE06 single point with band energies (14 atoms, 16 k-points, bands at 3 k-points): 14 s on 16 vCPUs (Intel Xeon).", "r²SCAN single point with independent-particle optics (14 atoms, 54 k-points, 84 bands, k·p interpolation between the k-points): 43 s on 4 vCPUs (Intel Xeon).", "r²SCAN single point with independent-particle optics (14 atoms, 54 k-points, 1 k-point for the optics, 27 empty bands): 15 s on 4 vCPUs (Intel Xeon).", "Together these used 7.6 vCPU-minutes."]}}